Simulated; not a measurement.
{"formula": "MgGa2F6", "space_group": "C2/c", "property": "orbital make-up of the electronic states", "method": {"name": "r²SCAN, with Löwdin's projections of the states", "program": "our DFT code", "known_error": "In our tests on 61 crystals, our DFT code and VASP agreed within 0.05 eV on a centre and 1 point on a share nine times in ten, but another choice of orbitals often changes a share by 10 to 60% of itself, and typically moves a centre by 0.1 eV, or by 0.3 for an early metal's d and 0.7 for a metal's p."}, "notes": ["Our DFT code projects the states on free atoms' orbitals, made orthogonal by Löwdin's method, and our own script averages over energy, so counts and shares are approximate.", "A shell's centre is the mean energy of the middle 80% of its filled states, over all its element's atoms, and its marks are the means around their 10% and 90% points. Its count includes its share of the bonds, so a formally empty shell has one too.", "What a shell has below the lowest energy that is counted, as in the 2s bands of N, O and F, is left out, so its count can be short.", "Energies are from the valence-band top, and states are counted down to −12 eV, or −17 for Ga 4s. A shell may have gaps between its marks, so its centre is a mean and needn't be a level. Weight in a distant band can pull a mark far out, and the centre too.", "The shares of the highest filled and the lowest empty state are means over any states that are degenerate with them. Those within 0.3 eV can differ, since a flatter band nearby can outweigh that state.", "The rest of the states lies in shells that aren't named, such as most elements' outer s, or in no orbital, as between the atoms. Most metals' empty p shells aren't projected on, so their neighbours' counts and shares take in part of that weight.", "The remaining notes are on the crystal's structure and ground state.", "The gap of a halide in r²SCAN is typically 25 to 35% too narrow, by our tests."], "values": {"filled_shells": {"Ga 4s": {"electrons_per_atom": 0.8, "centre_eV": -4.44, "lower_mark_eV": -7.3, "upper_mark_eV": -0.3}, "Ga 4p": {"electrons_per_atom": 0.9, "centre_eV": -3.16, "lower_mark_eV": -5.8, "upper_mark_eV": -0.3}, "F 2p": {"electrons_per_atom": 5.6, "centre_eV": -3.74, "lower_mark_eV": -5.8, "upper_mark_eV": -2.5}}, "shares_within_0.3_eV_of_the_valence_band_top_percent": {"F 2p": 36, "Ga 4p": 35, "Ga 4s": 25, "the rest": 4}, "shares_within_0.3_eV_of_the_conduction_band_bottom_percent": {"Ga 4s": 53, "F 2p": 15, "Ga 4p": 11, "the rest": 22}, "shares_of_the_highest_filled_state_percent": {"F 2p": 37, "Ga 4p": 36, "Ga 4s": 23, "the rest": 4}, "shares_of_the_lowest_empty_state_percent": {"Ga 4s": 52, "F 2p": 14, "Ga 4p": 10, "the rest": 24}}, "structure": {"cell": {"a": 14.143, "b": 8.309, "c": 4.735, "beta": 107.28}, "sites": [["Mg", "4e", 0, 0.121, 0.25], ["Ga", "8f", 0.1977, 0.151, 0.8464], ["F", "8f", 0.0816, 0.0764, 0.9839], ["F", "8f", 0.095, 0.2447, 0.5397], ["F", "8f", 0.2571, 0.4413, 0.4581]], "relaxed_in": "r²SCAN", "starting_structure": "a calculated one from the Alexandria database"}, "ground_state": {"method": "r²SCAN", "program": "our DFT code", "energy_above_hull_meV_per_atom": 94, "magnetic_order": "none"}, "run_times": {"this_property": ["Our DFT code, r²SCAN single point with density of states (18 atoms, 96 k-points, 768-point k-mesh for the density of states): 32 s on 16 vCPUs (AMD EPYC)."]}}